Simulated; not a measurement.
{"formula": "BaInCrF6", "space_group": "P3m1", "property": "lattice thermal conductivity", "of": {"temperature_K": 300}, "method": {"name": "the phonons' Boltzmann equation with three-phonon, four-phonon and isotope scattering but none by spins, and wave-like tunnelling between branches, on forces from r²SCAN+U", "program": "The DFT code, phono3py 4.13 and FourPhonon 1.3, with our own scripts for the force constants", "known_error": "In our tests near 300 K, some in PBEsol, crystals that were too anharmonic for this method or had imaginary modes came out at 0.3 to 4 times the measured value."}, "notes": ["The crystal is taken as perfectly ordered, and any mixing of its elements on one kind of site, as in a solid solution, would usually lower the conductivity, and greatly if their masses differ widely.", "The forces are those of the ferromagnetic state that was calculated, at 0 K. Heat that the spins carry is left out, and so is their scattering of phonons. That scattering would lower the lattice's part, above all where the spins are disordered. In our test at 300 K, MnF₂, MnO and MnTe, and NiO and Fe₂O₃ with a U, came out at 0.7 to 1.4 times their measured conductivities, but Cr₂O₃ at 3.4 times.", "An element's sites are numbered in the order in which the structure lists them.", "Wavevectors q are in the reciprocal axes of the conventional cell.", "The remaining notes are on the crystal's structure and ground state.", "In our tests on five chlorides and bromides, the gap in r²SCAN with a U was up to 1.5 eV too narrow. We have tested no fluoride, whose gap may be several eV too narrow.", "r²SCAN+U can choose the wrong magnetic order, or give one to a crystal that really has none."], "caution": "Some of these results are doubtful; see the notes after them.", "structure": {"cell": {"a": 5.759, "c": 4.664}, "sites": [["Ba", "1a", 0, 0, 0], ["In", "1b", "1/3", "2/3", 0.4642], ["Cr", "1c", "2/3", "1/3", 0.6825], ["F", "3d", 0.5083, 0.4917, 0.9132], ["F", "3d", 0.8323, 0.1677, 0.4713]], "relaxed_in": "r²SCAN+U (U = 1 eV on Cr)", "starting_structure": "a calculated one from the Alexandria database"}, "values": {"conductivity_W_per_m_K": null}, "ground_state": {"method": "r²SCAN+U", "program": "dft", "energy_above_hull_meV_per_atom": 44, "magnetic_order": "ferromagnetic", "kind_of_order_is_decided_in_this_method": false}, "notes_on_the_results": {"notes": ["The conductivity isn't settled, since at 300 K the calculated widths of its phonons are on average 8.2% of their frequencies, and we trust this perturbation theory only up to 8%. Without four-phonon scattering, whose calculated rates are unsure once they are so high, the mean width would be 4.9%. The fitted force constants give no imaginary phonon.", "The solution itself came to 0.79 W/(m K), as a mean over directions. That and the figures below may be far off, and count as no values. In our tests, crystals that were too anharmonic mostly came out at 0.4 to 0.9 times their measured conductivities, but CuI at 4 times. The force constants were fitted to the forces in 158 randomly displaced supercells, with Born charges found by perturbation theory with PBEsol+U, on the crystal as relaxed in that, with a U of 2.8 eV on Cr.", "By direction, the solution came to 0.80 W/(m K) in the plane of a and b, and 0.77 along c.", "The heat capacity is 2.44 MJ/(m³ K). In displacements as large as classical thermal motion's, the cubic forces are 20% of the harmonic ones. The strongest bonds set that figure, which says little of a loosely held atom. Over all the modes, most of which carry little heat, the phonons' widths are on average 8.2% of their frequencies, and would be 4.9% without four-phonon scattering. Four-phonon collisions make 28% of the scattering of those that carry the heat.", "Half of the heat is carried by phonons below 64 cm⁻¹, and nine tenths below 318, in a spectrum that reaches 575 and whose widest gap runs from 326 to 419. Half is carried by free paths of over 1.2 nm, in modes that hold 4.2% of the heat capacity. Half is carried by phonons that are faster than 1.5 km/s, and half by those that live longer than 0.95 ps. These medians follow whichever modes still carry the heat, so more scattering can raise them.", "By frequency, in steps of 100 cm⁻¹ from zero, the shares of the heat are 64, 13, 11, 3, 2 and 7%. By branch, counted from the lowest at each wavevector, the first 6 carry 14, 17, 20, 4, 5 and 2%, and the other 21 together 39%.", "These are the 8 modes with the largest shares of the heat on this mesh of 1,053 wavevectors, each with its number of equivalent wavevectors, its frequency, speed and lifetime, and their joint share: branch 3 at q = (1/9, 0, 0), ×6, 30 cm⁻¹, 3.8 km/s, 5.0 ps, 5.1%; branch 3 at q = (1/9, 0, 1/13), ×6, 35 cm⁻¹, 3.6 km/s, 3.7 ps, 2.7%; branch 2 at q = (1/9, 0, 0), ×6, 15 cm⁻¹, 2.0 km/s, 9.4 ps, 2.6%; branch 1 at q = (1/9, 0, 0), ×6, 15 cm⁻¹, 1.9 km/s, 8.9 ps, 2.3%; branch 3 at q = (0, 0, 1/13), ×2, 20 cm⁻¹, 3.5 km/s, 8.8 ps, 1.9%; branch 3 at q = (0, 1/9, 1/13), ×6, 35 cm⁻¹, 3.5 km/s, 2.6 ps, 1.8%; branch 2 at q = (0, 1/9, 1/13), ×6, 17 cm⁻¹, 1.8 km/s, 7.8 ps, 1.5%; branch 1 at q = (0, 1/9, 1/13), ×6, 17 cm⁻¹, 1.8 km/s, 7.4 ps, 1.3%. The modes nearest Γ also stand for the longer waves that the mesh misses, so their shares, and those of the lowest frequencies, depend on the mesh. The four-phonon rates are sampled at random, so the lifetime and share of a mode that is scattered mostly that way can be far off.", "It would be 27% higher without four-phonon scattering, the same with one isotope of each element, and the same by relaxation times. Tunnelling between modes gives 38% of it, or 0.31 W/(m K), which is left out of the shares of the heat above. Our own correction for the longest sound waves, which phono3py's mesh samples poorly, gives 6% of the conductivity. In grains of 100 nm, whose walls scatter every phonon, it is 0.77 W/(m K), or 97% as much. That includes 0.31 W/(m K) of tunnelling, which was calculated again with the walls' scattering added to the modes' widths. Of the heat in those grains, tunnelling aside, half is carried below 71 cm⁻¹ and nine tenths below 422, and the lowest three branches carry 48%. With tunnelling, the conductivity within such a grain is 0.78 W/(m K) along a, 0.78 along b and 0.75 along c. Tunnelling isn't calculated again for the mean values without four-phonon scattering and with one isotope of each element, but is held at 0.31 W/(m K).", "By the fitted force constants, the lowest optical mode at Γ is 57 cm⁻¹, moving the atoms mostly along c, with 65% of its kinetic energy on In, 22% on F (13% on F1) and 12% on Cr; and the lowest mode of the waves that double the cell, at L, is 40 cm⁻¹, with 57% of its kinetic energy on In and 39% on Ba. A mode can be low because its atoms are heavy, so these shares needn't show which atom is held most loosely.", "At 300 K its phonons are strongly damped. Heat then also shifts their frequencies, which is left out, and can change the value by a third or more.", "A separate calculation of its harmonic spectrum, by frozen waves, found no imaginary mode at its own wavevectors.", "The remaining notes are on the crystal's structure and ground state.", "The magnetic order is undecided, since the lowest states are too close to rank with confidence.", "The gap depends on the order: in r²SCAN+U and on the same k-points, another state, with opposed spins and no net moment, has a gap that is 0.14 eV wider."]}, "run_times": {"this_property": ["Drawing of randomly displaced supercells: 2 s on 4 vCPUs (AMD EPYC).", "r²SCAN+U single point, 110 runs (spin-polarised): from 9 s (36 atoms, 2×2×2 k-mesh) to 22 s (45 atoms, 9 k-points) on 16 vCPUs, summing to 26 min.", "r²SCAN+U single point, 52 runs (spin-polarised): from 19 s (27 atoms, 9 k-points) to 40 s (27 atoms, 12 k-points) on 4 vCPUs (AMD EPYC), summing to 23 min.", "PBEsol+U single point, 2 runs (9 atoms, spin-polarised): 7 s (80 k-points) and 16 s (384 k-points) on 4 vCPUs (AMD EPYC).", "PBEsol+U relaxation (9 atoms, 80 k-points, spin-polarised, 6 steps): 14 s on 4 vCPUs (AMD EPYC).", "PBEsol+U single point with band energies, 3 runs (9 atoms, 384 k-points, spin-polarised): from 17 s (bands at 21 k-points) to 30 s (bands at 88 k-points) on 4 vCPUs (AMD EPYC), summing to 72 s.", "PBEsol+U DFPT permittivity and Born charges with their ground state (9 atoms, 150 k-points, further k-points of its own for the field's response, spin-polarised): 16 s on 16 vCPUs (AMD EPYC).", "phono3py and FourPhonon, phonon Boltzmann transport with three-phonon scattering and randomly sampled four-phonon processes, after a fit of force constants to given forces (9 atoms, 1,053 three-phonon q-points): 4.1 min on 16 vCPUs (AMD EPYC).", "Together these used 9.7 vCPU-hours."]}}